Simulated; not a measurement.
{"subject": "Si₃Ge with P on 1.56% of the Ge sites (1.9×10²⁰ cm⁻³)", "series": ["Dopants on 1.56% of the Ge sites of Si₃Ge (1.9×10²⁰ cm⁻³)", "P on Ge in Si₃Ge"], "host": {"name": "Si₃Ge", "space_group": "P-4m2", "conventional_vectors_ang": {"a": [0.0, -3.886, 0.0], "b": [3.886, 0.0, 0.0], "c": [0.0, 0.0, 5.493]}, "about": "Its lattice was relaxed beforehand in our DFT code, with r²SCAN. It's an ordered model of an alloy whose real crystals are usually disordered.", "conduction_edge_at": "M", "valence_edge_at": "Γ"}, "cell": {"about": "One neutral dopant in a periodic cell with the undoped lattice, so the dopants form an ordered array, all of them substitutional, with no pairs, clusters or compensating defects. It doesn't show whether so much can be dissolved, or how much of it would be active in a real sample. In particular, one neutral dopant can't form a negative DX centre by taking another's electron.", "formula": "Ge63Si192P", "nearest_dopants_apart_ang": 19.0, "vectors_ang": [[0.0, 15.542, 10.985], [15.542, 0.0, -10.985], [0.0, 15.542, -10.985]]}, "structure": {"method": "r²SCAN in VASP 6.6.1 (our patched build), on a k-mesh of 3×3×3, through Γ, with our own optimiser. PBEsol first relaxed 6 starts with no symmetry in a cell of 64 atoms: the dopant on its site, with its neighbours moved out or in, with a bond broken in either of two ways, and shaken. r²SCAN then relaxed the lowest few there, each with the symmetry that it nearly had, and the best once more with no symmetry and a bond stretched. The lowest, and up to three others that might be lower at this concentration, were then relaxed in this cell. A form with less symmetry is taken only if it's lower by about 0.03 eV. In r²SCAN, a dopant whose valence differs from the replaced atom's began with a moment, and unless one is given lost it, or was lower without it. A hybrid's own relaxation, which wasn't run, might trap a carrier that this leaves free.", "site": "Ge site, beside 4 Si", "point_group": "-42m", "keeps_the_site's_symmetry": true, "dopant's_move_ang": 0.0, "bonds_ang": ["Si 2.350", "Si 2.350", "Si 2.350", "Si 2.350"], "the_replaced_atom's_bonds_ang": ["Si 2.396", "Si 2.396", "Si 2.396", "Si 2.396"], "atoms_near_the_dopant_ang": ["P 0.000 0.000 0.000", "Si 0.000 1.905 1.376", "Si -1.905 0.000 -1.376", "Si 1.905 0.000 -1.376", "Si 0.000 -1.905 1.376", "Si 1.947 1.921 2.733", "Si -1.921 -1.947 -2.733", "Si 1.921 -1.947 -2.734", "Si -1.921 1.947 -2.734", "Si 1.921 1.947 -2.734", "Si -1.947 -1.921 2.734", "Si 1.947 -1.921 2.733", "Si -1.947 1.921 2.733", "Ge 0.000 3.869 -0.019", "Ge 3.869 0.000 0.019", "Ge 0.000 -3.869 -0.019", "Ge -3.869 0.000 0.019"]}, "lattice_strain": {"no_result": "It's left out, as this cell's k-mesh is too coarse. "}, "bands": {"method": "Each method is a self-consistent run in VASP 6.6.1 (our patched build) on the structure above, with a Gaussian smearing of 0.08 eV and no spin–orbit coupling. Our own script unfolds its orbitals by projecting them on the host's Bloch states. A doped cell's band edge is where most of the weight of the host's edge state has gone, so the dopant's own states may lie in the gap beyond it. Where the dopant splits degenerate states, an edge or valley is the mean of those that fold onto one k-point of the cell. Changes are from the same cell with no dopant, and an edge's own shift is against the mean potential at the cores of the host's atoms beyond the dopant's neighbours. A share on an atom is that of the weight within all the atoms' spheres. Carriers count as free where over half of their orbital (or 35%, if that gives a whole number of them) lies on the host's few states nearest the edge, or nearly all on its nearest dozen, and the edge itself holds some. Two filled orbitals that share one such state evenly count as one. The plane waves reach 330 eV, with the PAW files Ge_GW, P_GW and Si_GW. The undoped host's Fermi surface for that many carriers comes from fine k-meshes of its primitive cell, in the same method, at 0 K, and gives the rigid bands' values. The unfolded band's shift and slope at 4 pairs of k-points then give the values with the dopant, and those with the same carriers in a uniform background in its place. Those points lie away from the array's Bragg planes, on HSE06's surface for the nearest of 0.5, 1, 2 or 3 carriers in the cell. An ordered array also slows an orbital just by mixing in the host's states that it folds nearby, as a random alloy wouldn't. So the slope is divided by that which the same mixture of up to 14 of the nearest would have in the rigid bands. The Fermi level and the edges keep the array's repulsion between those states, except among nearly level ones, whose mean is taken. The optical mass is ne²/ε₀ωp², with ωp unscreened, so a measured plasma edge lies lower by about √ε∞. It has no enhancement by phonons. None of these functionals has the carriers' dynamical screening, which narrows a real doped crystal's gap, and only the hybrid has part of their exchange. The array folds host states near the conduction edge onto each other, and the dopant's self-consistent potential mixes them. The scattering potential is the root-mean-square matrix element between those that first become nearly level, about 0.20 eV from the edge and 0.40 Å⁻¹ apart, times the cell's volume. Where a second band is nearly level at the same wavevector, the mean includes the element with it too, which may be zero by symmetry. In the Born approximation the rate of scattering between them goes as its square. It isn't a mobility, and says nothing of scattering between other states. It's left out where the dopant mixes them strongly with further levels.", "known_error": "The masses missed our check against measured plasma energies: for 10 pairs of host and dopant, HSE06's median error was 32%, and the meta-GGAs' 19 to 34%. In HSE06, Mo in In₂O₃ got no mass, and counts as a miss. P in Ge was within 1%, Sn in In₂O₃ about 10% too light, C in GaAs 45% too heavy, and Nb in SrTiO₃ 65% too light. Two labs' masses for Al in ZnO themselves differ by a factor of 1.8. The rise of the absorption edge, or of the Fermi level over the valence edge, missed our check: for 10 donors in oxides and GaN, HSE06's was always above the measured one, by a median of 0.24 eV, or 82%, and the meta-GGAs' by 0.23 to 0.29 eV. It had the right order in 39 of the 41 pairs of one lab's samples that differ by over 0.05 eV. The gap's narrowing by carriers missed our check: for Si in β-Ga₂O₃ and Zn in GaAs, HSE06 gave only about 12% of that inferred from measurements, and the meta-GGAs about 5%. In our tests on F in ZnO and Al in Si, a cutoff of 620 eV with finer grids moved the meta-GGAs' change of gap, Fermi level and mass by at most 1%. For Al in 54 atoms of Si, a finer k-mesh moved HSE06's by 3%, 1% and under 1%. The array's shape matters. For 147 dopants in two shapes of cell, scaled to one concentration, r²SCAN's change of gap differed by a median of 0.012 eV (28% of it), and for one in ten by over 0.04 eV, or more than its own size. Between two shapes of cell, for 120 donors and acceptors in r²SCAN, the dopant's effect on the Fermi level differed by a median of 0.006 eV (2% of its depth), and for one in ten by over 0.04 eV (9%). Its effect on the mass differed by under 4% of the mass for nine in ten. ", "r²SCAN, a meta-GGA": {"k_mesh": "3×3×3, through Γ", "spin": "It was run without spin.", "outcome": "Each dopant gives 1 free electron to the host's conduction band, or 1.9×10²⁰ cm⁻³.", "undoped_gap_eV": 0.553, "gap_change_eV": -0.02, "conduction_edge": {"shift_eV": -0.032, "weight_kept_percent": 98, "on_the_dopant_percent": 1.6}, "valence_edge": {"shift_eV": -0.011, "weight_kept_percent": 98, "on_the_dopant_percent": 0.2}, "next_valleys": [{"band": "conduction", "at": "0.33 of the way from Γ to Z", "from_the_edge_when_undoped_eV": 0.189, "change_eV": 0.009}], "free_electrons": {"with_the_dopant": {"fermi_level_above_the_conduction_edge_eV": 0.227, "fermi_level_above_the_valence_edge_eV": 0.76, "optical_mass_in_electron_masses": 0.455, "unscreened_plasma_energy_eV": 0.756}, "undoped_in_a_uniform_background": {"gap_change_eV": 0.001, "fermi_level_above_the_conduction_edge_eV": 0.225, "optical_mass_in_electron_masses": 0.449, "unscreened_plasma_energy_eV": 0.76}, "undoped_with_rigid_bands": {"fermi_level_above_the_conduction_edge_eV": 0.226, "optical_mass_in_electron_masses": 0.449, "optical_mass_by_axis": {"across c": 0.579, "along c": 0.31}, "unscreened_plasma_energy_eV": 0.76, "states_at_the_fermi_level_per_eV_cm3": 2.1e+21}, "rigid_bands'_change_with_spin_orbit_coupling": {"fermi_level's_depth_eV": 0.0, "optical_mass_percent": 0}}, "band_at_the_fermi_surface": {"slope_over_the_undoped_band's": 0.99, "at_each_pair_of_k_points": [0.99, 1.0, 0.99, 0.98], "with_only_the_seven_nearest_put_down_to_the_array": 0.98, "with_the_array's_own_slowing": 0.96, "weight_kept_percent": 97, "on_the_dopant_percent": 1.7, "mostly_in_its_shell": "s", "on_the_replaced_atom_when_undoped_percent": 0.6}, "scattering_potential_for_electrons_eV_ang3": 38.0}, "TASK, a meta-GGA made for band gaps": {"k_mesh": "3×3×3, through Γ", "spin": "It was run without spin.", "outcome": "Each dopant gives 1 free electron to the host's conduction band, or 1.9×10²⁰ cm⁻³.", "undoped_gap_eV": 0.757, "gap_change_eV": -0.03, "conduction_edge": {"shift_eV": -0.042, "weight_kept_percent": 99, "on_the_dopant_percent": 1.6}, "valence_edge": {"shift_eV": -0.013, "weight_kept_percent": 98, "on_the_dopant_percent": 0.2}, "next_valleys": [{"band": "conduction", "at": "0.33 of the way from Γ to Z", "from_the_edge_when_undoped_eV": 0.254, "change_eV": 0.015}], "free_electrons": {"with_the_dopant": {"fermi_level_above_the_conduction_edge_eV": 0.27, "fermi_level_above_the_valence_edge_eV": 0.997, "optical_mass_in_electron_masses": 0.449, "unscreened_plasma_energy_eV": 0.761}, "undoped_in_a_uniform_background": {"gap_change_eV": -0.008, "fermi_level_above_the_conduction_edge_eV": 0.269, "optical_mass_in_electron_masses": 0.444, "unscreened_plasma_energy_eV": 0.765}, "undoped_with_rigid_bands": {"fermi_level_above_the_conduction_edge_eV": 0.267, "optical_mass_in_electron_masses": 0.446, "optical_mass_by_axis": {"across c": 0.611, "along c": 0.289}, "unscreened_plasma_energy_eV": 0.763, "states_at_the_fermi_level_per_eV_cm3": 1.8e+21}}, "band_at_the_fermi_surface": {"slope_over_the_undoped_band's": 0.99, "at_each_pair_of_k_points": [0.99, 1.0, 0.99, 0.99], "with_only_the_seven_nearest_put_down_to_the_array": 0.99, "with_the_array's_own_slowing": 0.96, "weight_kept_percent": 96, "on_the_dopant_percent": 1.8, "mostly_in_its_shell": "s", "on_the_replaced_atom_when_undoped_percent": 0.6}, "scattering_potential_for_electrons_eV_ang3": 45.0}, "LAK, a meta-GGA made for gaps and bonding": {"k_mesh": "3×3×3, through Γ", "spin": "It was run without spin.", "outcome": "Each dopant gives 1 free electron to the host's conduction band, or 1.9×10²⁰ cm⁻³.", "undoped_gap_eV": 0.929, "gap_change_eV": -0.024, "conduction_edge": {"shift_eV": -0.035, "weight_kept_percent": 98, "on_the_dopant_percent": 1.9}, "valence_edge": {"shift_eV": -0.011, "weight_kept_percent": 98, "on_the_dopant_percent": 0.2}, "next_valleys": [{"band": "conduction", "at": "0.33 of the way from Γ to Z", "from_the_edge_when_undoped_eV": 0.156, "change_eV": 0.01}], "free_electrons": {"with_the_dopant": {"fermi_level_above_the_conduction_edge_eV": 0.202, "fermi_level_above_the_valence_edge_eV": 1.108, "optical_mass_in_electron_masses": 0.45, "unscreened_plasma_energy_eV": 0.76}, "undoped_in_a_uniform_background": {"gap_change_eV": 0.002, "fermi_level_above_the_conduction_edge_eV": 0.2, "optical_mass_in_electron_masses": 0.442, "unscreened_plasma_energy_eV": 0.766}, "undoped_with_rigid_bands": {"fermi_level_above_the_conduction_edge_eV": 0.202, "optical_mass_in_electron_masses": 0.442, "optical_mass_by_axis": {"across c": 0.555, "along c": 0.314}, "unscreened_plasma_energy_eV": 0.767, "states_at_the_fermi_level_per_eV_cm3": 2.4e+21}}, "band_at_the_fermi_surface": {"slope_over_the_undoped_band's": 0.98, "at_each_pair_of_k_points": [0.98, 0.99, 0.98, 0.98], "with_only_the_seven_nearest_put_down_to_the_array": 0.98, "with_the_array's_own_slowing": 0.95, "weight_kept_percent": 96, "on_the_dopant_percent": 2.1, "mostly_in_its_shell": "s", "on_the_replaced_atom_when_undoped_percent": 0.6}, "scattering_potential_for_electrons_eV_ang3": 41.0}, "no_result": {"HSE06": "It wasn't run in this cell."}, "agreement": "The methods agree on the number of free carriers. At the undoped lattice the gap narrows in r²SCAN, TASK and LAK. Against the rigid bands', the optical mass changes by no more than 8% in r²SCAN, TASK and LAK."}, "run_times": ["PBEsol relaxation of a doped cell in VASP, 6 runs (64 atoms): 176 to 500 s each on 8 vCPUs (AMD EPYC, Intel Xeon).", "r²SCAN relaxation of a doped cell in VASP (64 atoms): 601 s on 16 vCPUs (AMD EPYC).", "r²SCAN relaxation of a doped cell in VASP, 2 runs (64 to 256 atoms): 1,093 to 6,379 s each on 32 vCPUs (AMD EPYC).", "r²SCAN bands of the doped cell in VASP (256 atoms): 4,426 s on 32 vCPUs (Intel Xeon).", "r²SCAN bands of the undoped cell in VASP (256 atoms): 5,039 s on 32 vCPUs (AMD EPYC).", "r²SCAN bands of the undoped cell with carriers in a uniform background in VASP (256 atoms): 7,293 s on 32 vCPUs (AMD EPYC).", "TASK bands of the doped cell in VASP (256 atoms): 6,657 s on 32 vCPUs (AMD EPYC).", "TASK bands of the undoped cell in VASP (256 atoms): 4,711 s on 32 vCPUs (AMD EPYC).", "TASK bands of the undoped cell with carriers in a uniform background in VASP (256 atoms): 4,710 s on 32 vCPUs (AMD EPYC).", "LAK bands of the doped cell in VASP (256 atoms): 5,936 s on 32 vCPUs (AMD EPYC).", "LAK bands of the undoped cell in VASP (256 atoms): 6,375 s on 32 vCPUs (AMD EPYC).", "LAK bands of the undoped cell with carriers in a uniform background in VASP (256 atoms): 5,990 s on 32 vCPUs (AMD EPYC).", "r²SCAN stress of the doped cell in VASP (256 atoms): 6,605 s on 32 vCPUs (AMD EPYC).", "r²SCAN stress of the undoped cell in VASP (256 atoms): 7,650 s on 32 vCPUs (AMD EPYC)."]}